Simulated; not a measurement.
{"formula": "UNiPN", "space_group": "P4/nmm", "property": "relaxed structure and formation energy", "method": {"name": "r²SCAN", "program": "dft", "known_error": "On compounds of Pa to Cm in our tests, with or without rVV10, it missed over 50 measured formation enthalpies by 0.07 to 0.08 eV per atom and 147 volumes by 2.2% on average. Its competing phases and elements may have used any of our builds. Put on one zero, their energies agreed within 0.13 meV per atom in nine of ten, but about one magnetic run in fifty ended in another state."}, "notes": ["A learned potential took the relaxation's first steps, and DFT finished it. No distortion of lower symmetry was looked for, except any that an order of spins or orbitals brings, so the crystal may be unstable against one.", "The values with spin–orbit coupling rest on a further run, with no atom moved and the spins started along c. All the others leave it out. With Pa to Cm we haven't tested the coupling's effect on the formation energy against measurement, and it can differ much between functionals and between programs.", "The hull is built from a list of measured and predicted phases of these elements, in the same method. Most of those were relaxed by a learned potential and then loosely by DFT, which in a few left the potential's cell as it was.", "In our tests the cohesive energies of 22 transition metals missed by 0.4 eV per atom on average, and a compound carries its elements' errors in proportion.", "In our tests the cohesive energies of Th to Cm missed by up to 1 eV per atom.", "The states at the Fermi level are averaged over about 0.1 eV.", "Our list of phases has no other structure of this formula, so none was compared.", "A partly filled 5f shell has several states in r²SCAN, and a calculation can end in one that is up to 0.1 eV per atom above the lowest, with another gap and another ranking of the magnetic orders. In our tests, r²SCAN's volumes for metals with moments on uranium ran from 4% too small to 7% too large. In our tests against measurement, r²SCAN bound U₂N₃ too strongly, by 0.12 to 0.15 eV per atom, though it had UN's formation energy right.", "The moments on uranium are the spins alone, without the orbital moment, which opposes the spin and is usually as large or larger. The real moments on uranium, and their order, may be quite different, and in many such metals they vanish.", "Uranium has no stable isotope, so this crystal is radioactive.", "DFT can miss strong correlation in the 5f bands of uranium, so the real states at the Fermi level may be quite different.", "r²SCAN can give a metal moments that are too large, or that the real one lacks, and can choose the wrong order."], "structure": {"origin_choice": 2, "cell": {"a": 3.794, "c": 7.817}, "sites": [["U", "2c", 0.25, 0.25, 0.3472], ["Ni", "2a", 0.75, 0.25, 0], ["P", "2c", 0.25, 0.25, 0.8488], ["N", "2b", 0.75, 0.25, 0.5]], "relaxed_in": "r²SCAN", "before_relaxation": {"source": "a calculated one from the Alexandria database", "left_out_as_compressed": true, "compared_with": "the relaxed cell, which is over 3% larger"}}, "values": {"formation_energy_eV_per_atom": -1.274, "energy_above_hull_meV_per_atom": 0, "cohesive_energy_eV_per_atom": 5.85, "band_gap_eV": 0.0, "states_at_fermi_level_per_eV_per_atom": 0.71, "unenhanced_sommerfeld_coefficient_mJ_per_K2_per_mol_of_atoms": 1.68, "density_g_per_cm3": 10.08, "volume_Å3_per_atom": 14.07, "magnetic_order": "antiferromagnetic", "kind_of_order_is_decided_in_this_method": true, "net_moment_μB_per_formula_unit": 0.0, "formation_energy_with_spin_orbit_eV_per_atom": -1.305, "band_gap_with_spin_orbit_eV": 0.0, "states_at_fermi_level_with_spin_orbit_per_eV_per_atom": 0.83, "dimensions_of_bonding": 3, "is_polar": false, "nearest_neighbours_Å": {"Ni–P": 2.24, "U–N": 2.24}, "neighbours": {"U": "4 N at 2.24 Å, 4 P at 3.09 Å, 4 Ni at 3.31 Å and 8 U (4 at 3.59 and 4 at 3.79 Å) [2 more P at 3.90 to 3.92 Å]", "Ni": "4 P at 2.24 Å and 4 Ni at 2.68 Å [NiP₄ tetrahedron, angles 106 to 116°]", "P": "4 Ni at 2.24 Å and 4 U at 3.09 Å", "N": "4 U at 2.24 Å"}, "lowest_mixture_of_other_formulas": [{"formula": "UNi2P2", "space_group": "Pnma", "share_of_atoms": 0.573, "formation_energy_eV_per_atom": -0.956, "structure_is_by_analogy": true}, {"formula": "U4N7", "space_group": "I4cm", "share_of_atoms": 0.344, "formation_energy_eV_per_atom": -1.659, "structure_is_from": "the Materials Project"}, {"formula": "UPN3", "space_group": "Cmcm", "share_of_atoms": 0.052, "formation_energy_eV_per_atom": -1.26, "structure_is_by_analogy": true}, {"formula": "Ni2P", "space_group": "Fm-3m", "share_of_atoms": 0.031, "formation_energy_eV_per_atom": -0.524, "structure_is_from": "Alexandria"}], "energy_above_that_mixture_meV_per_atom": -74}, "notes_on_the_results": {"notes": ["Through its 4 P and 4 N, U shares faces with 4 U, edges with 4 U and 4 Ni, and corners with 4 U and 8 Ni. Through its 4 P, Ni shares edges with 4 U and 4 Ni, and corners with 8 U and 4 Ni (Ni–P–Ni 116°).", "The formation energy is relative to α-U, ferromagnetic fcc Ni, black P (measured enthalpies usually start from red P or else from white P, which lies higher) and N₂ molecules.", "The Ni₂P in the mixture lies 33 meV per atom below a measured form, which is in space group P-62m (COD 1537576).", "The relaxed crystal is itself among the listed phases, one from Alexandria."]}, "run_times": {"relaxation_and_ground_state": ["The learned potential PET-OMat, first guess at the structure, which DFT may not use (8 atoms): 13 s on 4 vCPUs (AMD EPYC).", "r²SCAN single point, 6 runs (8 atoms): from 14 s (384 k-points, light settings) to 42 s (810 k-points, spin-polarised) on 4 vCPUs (Intel Xeon), summing to 2.6 min.", "r²SCAN single point, 5 runs (16 atoms, spin-polarised): from 12 s (256 k-points, light settings) to 38 s (192 k-points, light settings) on 16 vCPUs, summing to 98 s.", "r²SCAN relaxation (8 atoms, 384 k-points, spin-polarised, 9 steps): 50 s on 16 vCPUs (AMD EPYC).", "r²SCAN single point with band energies (16 atoms, 392 k-points, bands at 111 k-points, spin-polarised): 72 s on 16 vCPUs (Intel Xeon).", "r²SCAN single point with density of states (16 atoms, 98 k-points, 784-point k-mesh for the density of states, spin-polarised): 40 s on 16 vCPUs (Intel Xeon).", "r²SCAN+SOC single point with density of states (16 atoms, 98 k-points, 784-point k-mesh for the density of states): 31 s on 16 vCPUs (AMD EPYC).", "Together these used 89 vCPU-minutes."]}}